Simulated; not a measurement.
{"formula": "BaAgAs", "space_group": "P6_3/mmc", "property": "relaxed structure and formation energy", "method": {"name": "r²SCAN+rVV10", "program": "dft", "known_error": "On compounds with a large volume per atom in our tests, it missed measured formation enthalpies by 0.06 eV per atom and volumes by 1.7% on average. Its competing phases and elements may have used any of our builds. Put on one zero, their energies agreed within 0.13 meV per atom in nine of ten, but about one magnetic run in fifty ended in another state."}, "notes": ["A learned potential took the relaxation's first steps, and DFT finished it. No distortion of lower symmetry was looked for, except any that an order of spins or orbitals brings, so the crystal may be unstable against one.", "The hull is built from a list of measured and predicted phases of these elements, in the same method. Most of those were relaxed by a learned potential and then loosely by DFT, which in a few left the potential's cell as it was.", "In our tests the cohesive energies of 22 transition metals missed by 0.4 eV per atom on average, and a compound carries its elements' errors in proportion.", "The formation energy is relative to bcc Ba, fcc Ag and grey As."], "caution": "Some of these results are doubtful; see the notes after them.", "values": {"formation_energy_eV_per_atom": -0.948, "energy_above_hull_meV_per_atom": 0, "cohesive_energy_eV_per_atom": 3.77, "band_gap_eV": 0.39, "gap_is_direct": true, "least_direct_gap_eV": 0.39, "density_g_per_cm3": 6.49, "volume_Å3_per_atom": 27.3, "magnetic_order": "none", "dimensions_of_bonding": 3, "is_polar": false, "nearest_neighbours_Å": {"Ag–As": 2.66, "Ba–Ag": 3.47}, "neighbours": {"Ba": "6 Ag at 3.47 Å and 6 As at 3.47 Å [BaAs₆ octahedron, angles 83 to 97°]", "Ag": "3 As at 2.66 Å and 6 Ba at 3.47 Å [AgAs₃ trigonal plane]", "As": "3 Ag at 2.66 Å and 6 Ba at 3.47 Å"}, "lowest_mixture_of_other_formulas": [{"formula": "Ba5As4", "space_group": "Cmce", "share_of_atoms": 0.375, "formation_energy_eV_per_atom": -1.375, "structure_is_by_analogy": true}, {"formula": "Ag", "share_of_atoms": 0.333}, {"formula": "Ba3As4", "space_group": "Fdd2", "share_of_atoms": 0.292, "formation_energy_eV_per_atom": -1.213, "structure_is_by_analogy": true}], "energy_above_that_mixture_meV_per_atom": -78}, "measured": ["Measured at an unlisted temperature: a = 4.613 Å and c = 8.896 Å (Zeitschrift für Naturforschung B 34, 1373, 1979; COD 7209304). The relaxed volume is 0.1% smaller.", "Measured: volume 27.32 Å³/atom (diffraction)."], "structure": {"cell": {"a": 4.607, "c": 8.91}, "sites": [["Ba", "2a", 0, 0, 0], ["Ag", "2c", "1/3", "2/3", 0.25], ["As", "2d", "1/3", "2/3", 0.75]], "relaxed_in": "r²SCAN+rVV10", "before_relaxation": {"source": "a measured one from the Crystallography Open Database", "space_group": "P6_3/mmc", "cell": {"a": 4.613, "c": 8.896}, "sites": [["Ba", "2a", 0, 0, 0], ["Ag", "2c", "1/3", "2/3", 0.25], ["As", "2d", "1/3", "2/3", 0.75]]}}, "notes_on_the_results": {"notes": ["With a gap as narrow as this crystal's, r²SCAN+rVV10 can put the wrong valley lowest, as it does in Ge.", "Through its 6 As, Ba shares faces with 2 Ba, edges with 6 Ba and 6 Ag, and corners with 12 Ba (Ba–As–Ba 135°) and 6 Ag. Through its 3 As, Ag shares edges with 6 Ba, and corners with 6 Ba and 6 Ag (Ag–As–Ag 120°).", "Learned potentials relaxed some other structures of this formula and put them higher, and DFT didn't calculate them. The nearest is in space group P-62m, and is estimated to lie about 130 meV per atom higher.", "The relaxed crystal is itself among the listed phases, one from the Materials Project, and the Materials Project or the COD lists a sample in its space group.", "No moments survive from a start with parallel spins.", "The band gap is direct, at Γ.", "In r²SCAN+rVV10, a gap as narrow as this crystal's is often half the real one, or less."]}, "run_times": {"relaxation_and_ground_state": ["r²SCAN+rVV10 single point, 5 runs (6 atoms): from 6 s (108 k-points, light settings) to 11 s (384 k-points) on 4 vCPUs (AMD EPYC), summing to 39 s.", "r²SCAN+rVV10 relaxation (6 atoms, 196 k-points, 4 steps): 11 s on 4 vCPUs (AMD EPYC).", "r²SCAN+rVV10 single point with band energies, 2 runs (6 atoms, 196 k-points): 8 s (bands at 3 k-points) and 14 s (bands at 76 k-points) on 4 vCPUs (AMD EPYC).", "Together these used 4.8 vCPU-minutes."]}}